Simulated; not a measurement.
{"material": "amorphous Sr₀.₈Nb₀.₂O₁.₃ on GaN", "family": "amorphous insulators on GaN and silicon carbide", "design": {"channel": "GaN", "host": "Sr", "guest": "Nb", "share": 0.2, "nitrogen": 0}, "what": "one cell of amorphous Sr₀.₈Nb₀.₂O₁.₃", "formula": "Nb8Sr32O52", "method": "Quenched from the melt with the learned potential PET-MAD, which also gave the vibrations, and relaxed with its cell in r²SCAN (our DFT code). The gap with vibrations is from one snapshot, so its difference from the gap at rest is noisy. A gap is at Γ. It passes over one filled level for every 20 anions, and up to as many empty ones that are spread over fewer than ten atoms. The number of empty levels that are passed over is 0 in r²SCAN, 0 in HSE06, and in dielectric-dependent PBE0 0 at rest and 2 in the snapshot. So those four gaps may not all end on the same level. With no empty level passed over in each, and the same filled ones, the gaps would be 3.16, 4.17, 5.23 and 4.48 eV. Our DFT code is version 0.2.0, and VASP is version 6.6.1, in our patched build r10. PET-MAD gives forces in two ways, as the gradient of its energy and by a quicker direct prediction, which needn't agree with it. This cell was quenched with the gradient, and the glasses in the method's own check against measurements with the direct forces. The optical permittivity is from r²SCAN in VASP.", "check_against_measurements": {"summary": "Barriers for holes were compared with 18 photoemission values from three groups, mostly of simple oxides on GaN. A change of insulator within one group's values was 0.63 eV off, against 1.03 eV for predicting no change, but among the metal oxides alone it was hardly better than predicting no change. Barriers for electrons failed the same check (1.6 eV off, no better than no change), and oxynitrides, the interface's own dipole and the other properties are unchecked.", "properties": {"barrier for holes": {"bar": "missed, with an error in a change of 0.63 eV, where 0.5 was allowed and predicting no change gives 1.03", "least_change_taken_as_resolved": "0.65 eV"}}, "failed": {"barrier for electrons": "an error in a change of 1.63 eV, against a bar of 0.50 and 1.60 for predicting no change"}}, "known_limit": "Against 12 measured cases on GaN and SiC, ten of this method's conduction edges were within about 0.8 eV, as often high as low. MgO's was about 3 eV too low, and that of an oxide of Al and Ti 1.5 eV too high. So a change in the barrier for electrons between insulators was no better than predicting none.", "caveats": ["By our own rule, a cell is partly crystallised if its cations' strongest Bragg peak is over half a perfect crystal's. Glassy ones have 0.15 to 0.4 of it, and some lie between.", "The hybrid's gaps of these glasses can miss those of real films by about 2 eV either way. Silica's is 9.9 eV against a measured 8.9 (Afanas'ev and Stesmans, 2000), and MgO's barriers on GaN are 2.3 eV for holes and 0.1 for electrons, against a measured 1.2 and 2.8 (Supardan and colleagues, 2019)."], "quench_ps": 13.8, "partly_crystallised": false, "density_g_cm3": 4.548, "optical_permittivity_zz": 3.469, "gap_ev": {"r2scan": 3.161, "hse06": 4.165, "dielectric_dependent_pbe0": 5.23, "dielectric_dependent_pbe0_with_vibrations": null}, "cations": {"Nb": {"anions_around": 5.375, "median_bond_angstrom": 1.951}, "Sr": {"anions_around": 5.875, "median_bond_angstrom": 2.531}}, "largest_force_left_ev_angstrom": 0.039, "structure_from_learned_potential": {"lattice_angstrom": [[11.836, 0.0, 0.0], [0.0, 11.836, 0.0], [0.0, 0.0, 11.836]], "sites_fractional": [["Sr", 0.7371, 0.3611, 0.278], ["Sr", 0.1375, 0.4983, 0.7029], ["O", 0.3594, 0.3959, 0.708], ["O", 0.7546, 0.576, 0.8905], ["Sr", 0.8573, 0.4916, 0.0388], ["O", 0.9935, 0.5599, 0.8432], ["Sr", 0.6414, 0.3724, 0.847], ["O", 0.9783, 0.7125, 0.063], ["Nb", 0.9595, 0.9153, 0.3897], ["Sr", 0.438, 0.1777, 0.7369], ["O", 0.8271, 0.9734, 0.4532], ["O", 0.9006, 0.1319, 0.175], ["Sr", 0.2189, 0.645, 0.3781], ["Sr", 0.735, 0.018, 0.2595], ["O", 0.1411, 0.9947, 0.1132], ["O", 0.9235, 0.1709, 0.6144], ["O", 0.1364, 0.6477, 0.5742], ["Nb", 0.8513, 0.5108, 0.768], ["O", 0.3505, 0.512, 0.4554], ["O", 0.0752, 0.2876, 0.4343], ["Sr", 0.4683, 0.1273, 0.3817], ["O", 0.3961, 0.025, 0.2125], ["O", 0.6672, 0.9928, 0.0689], ["O", 0.8363, 0.3366, 0.467], ["O", 0.0698, 0.0218, 0.4037], ["O", 0.6582, 0.1839, 0.3386], ["O", 0.5778, 0.0217, 0.5496], ["O", 0.9789, 0.935, 0.9928], ["Sr", 0.7291, 0.1561, 0.5289], ["O", 0.8549, 0.3718, 0.8542], ["Nb", 0.9716, 0.3085, 0.5519], ["Sr", 0.5747, 0.5809, 0.0261], ["Sr", 0.6745, 0.8465, 0.5144], ["Sr", 0.6042, 0.9731, 0.8649], ["Sr", 0.6646, 0.7088, 0.7748], ["Nb", 0.1465, 0.8012, 0.5905], ["O", 0.4944, 0.5376, 0.8173], ["O", 0.2058, 0.43, 0.8877], ["O", 0.9246, 0.8869, 0.2377], ["Sr", 0.938, 0.6618, 0.2647], ["O", 0.7074, 0.4737, 0.6808], ["Sr", 0.5033, 0.8701, 0.1375], ["Sr", 0.2741, 0.3252, 0.4981], ["O", 0.918, 0.4625, 0.2285], ["O", 0.9197, 0.1489, 0.9455], ["O", 0.7879, 0.8718, 0.8281], ["O", 0.684, 0.3835, 0.0677], ["O", 0.636, 0.1711, 0.8235], ["O", 0.7394, 0.6567, 0.1578], ["Sr", 0.406, 0.4711, 0.2688], ["Nb", 0.0049, 0.0965, 0.0671], ["O", 0.6147, 0.8337, 0.3104], ["O", 0.1102, 0.2187, 0.0693], ["O", 0.7779, 0.7019, 0.3912], ["O", 0.3635, 0.5578, 0.9855], ["O", 0.8436, 0.6569, 0.6845], ["O", 0.3356, 0.1336, 0.556], ["Sr", 0.2319, 0.957, 0.2991], ["O", 0.4255, 0.3069, 0.9315], ["Nb", 0.3665, 0.4366, 0.8679], ["Sr", 0.2221, 0.9635, 0.8707], ["O", 0.1509, 0.7812, 0.2186], ["Nb", 0.0846, 0.8329, 0.0843], ["Sr", 0.3277, 0.1892, 0.1153], ["Sr", 0.7299, 0.1864, 0.0139], ["O", 0.2512, 0.8523, 0.4825], ["Sr", 0.79, 0.831, 0.0319], ["O", 0.0311, 0.8936, 0.6522], ["O", 0.6255, 0.5314, 0.3686], ["O", 0.241, 0.8098, 0.7188], ["Sr", 0.171, 0.5722, 0.0374], ["O", 0.4079, 0.9883, 0.8082], ["Sr", 0.4915, 0.5419, 0.5975], ["O", 0.1892, 0.7847, 0.9767], ["Sr", 0.0799, 0.3473, 0.2443], ["O", 0.1092, 0.0966, 0.7971], ["O", 0.025, 0.78, 0.4361], ["O", 0.3463, 0.2769, 0.2909], ["O", 0.5573, 0.7772, 0.9517], ["Sr", 0.7978, 0.5387, 0.5095], ["Sr", 0.0566, 0.2804, 0.8548], ["Sr", 0.3917, 0.7291, 0.85], ["Sr", 0.911, 0.0343, 0.7759], ["O", 0.1133, 0.3072, 0.6491], ["Nb", 0.649, 0.6729, 0.288], ["O", 0.1982, 0.5124, 0.2264], ["O", 0.9461, 0.4525, 0.6315], ["O", 0.5246, 0.7461, 0.6334], ["Sr", 0.1361, 0.0984, 0.5955], ["Sr", 0.411, 0.9211, 0.609], ["O", 0.5057, 0.657, 0.2073], ["Sr", 0.962, 0.7599, 0.8112]]}, "structure_after_r2scan": {"lattice_angstrom": [[11.677, 0.271, 0.251], [0.271, 12.189, -0.078], [0.251, -0.078, 11.246]], "sites_fractional": [["Sr", 0.7093, 0.3631, 0.3015], ["Sr", 0.1567, 0.4926, 0.6605], ["O", 0.3758, 0.3878, 0.6826], ["O", 0.7946, 0.6249, 0.9037], ["Sr", 0.8258, 0.5151, 0.0755], ["O", 0.025, 0.5871, 0.8052], ["Sr", 0.683, 0.3445, 0.8702], ["O", 0.9683, 0.7104, 0.0776], ["Nb", 0.9892, 0.8977, 0.4387], ["Sr", 0.4612, 0.1775, 0.7191], ["O", 0.8415, 0.9562, 0.4807], ["O", 0.9074, 0.1038, 0.1821], ["Sr", 0.263, 0.6645, 0.3239], ["Sr", 0.7673, 0.9722, 0.2704], ["O", 0.1338, 0.987, 0.0824], ["O", 0.9264, 0.1672, 0.627], ["O", 0.2423, 0.6737, 0.6412], ["Nb", 0.8733, 0.5335, 0.7782], ["O", 0.3108, 0.496, 0.4352], ["O", 0.066, 0.2827, 0.4209], ["Sr", 0.4656, 0.1322, 0.3375], ["O", 0.3887, 0.0263, 0.1875], ["O", 0.6658, 0.9678, 0.086], ["O", 0.8201, 0.3216, 0.4873], ["O", 0.0846, 0.0105, 0.4326], ["O", 0.6686, 0.1616, 0.3183], ["O", 0.5998, 0.0226, 0.6207], ["O", 0.9442, 0.9321, 0.0005], ["Sr", 0.7403, 0.1378, 0.5242], ["O", 0.8864, 0.4137, 0.8884], ["Nb", 0.9691, 0.2996, 0.5549], ["Sr", 0.5388, 0.5933, 0.0439], ["Sr", 0.716, 0.834, 0.5828], ["Sr", 0.586, 0.9742, 0.8558], ["Sr", 0.6414, 0.6703, 0.7765], ["Nb", 0.1939, 0.8049, 0.5752], ["O", 0.4678, 0.5552, 0.8037], ["O", 0.2104, 0.4271, 0.8616], ["O", 0.9657, 0.8712, 0.2773], ["Sr", 0.97, 0.652, 0.2862], ["O", 0.7274, 0.4815, 0.7185], ["Sr", 0.4998, 0.8664, 0.1426], ["Sr", 0.27, 0.3035, 0.4787], ["O", 0.8826, 0.4707, 0.272], ["O", 0.8902, 0.1788, 0.9616], ["O", 0.7697, 0.87, 0.7965], ["O", 0.6654, 0.3978, 0.088], ["O", 0.6723, 0.1521, 0.8506], ["O", 0.6963, 0.6765, 0.1638], ["Sr", 0.3571, 0.4506, 0.2209], ["Nb", 0.0012, 0.0984, 0.0471], ["O", 0.5843, 0.8378, 0.3537], ["O", 0.1052, 0.2151, 0.0656], ["O", 0.7723, 0.7047, 0.397], ["O", 0.3545, 0.519, 0.0087], ["O", 0.8404, 0.6617, 0.6655], ["O", 0.3511, 0.122, 0.5314], ["Sr", 0.2184, 0.967, 0.271], ["O", 0.4529, 0.312, 0.9085], ["Nb", 0.374, 0.4334, 0.8523], ["Sr", 0.2293, 0.9711, 0.8833], ["O", 0.1761, 0.7871, 0.1795], ["Nb", 0.0658, 0.8326, 0.0706], ["Sr", 0.3328, 0.1767, 0.0585], ["Sr", 0.7091, 0.1602, 0.0737], ["O", 0.2872, 0.8343, 0.4414], ["Sr", 0.7752, 0.8088, 0.0075], ["O", 0.0462, 0.8835, 0.6234], ["O", 0.6114, 0.5474, 0.404], ["O", 0.2709, 0.8974, 0.679], ["Sr", 0.1506, 0.5798, 0.9996], ["O", 0.3937, 0.0677, 0.8755], ["Sr", 0.4532, 0.5508, 0.5666], ["O", 0.1507, 0.7864, 0.931], ["Sr", 0.0541, 0.3535, 0.2313], ["O", 0.0741, 0.0852, 0.8466], ["O", 0.0763, 0.7508, 0.4491], ["O", 0.3424, 0.2695, 0.2598], ["O", 0.5263, 0.7744, 0.943], ["Sr", 0.7979, 0.5302, 0.507], ["Sr", 0.0546, 0.2875, 0.8593], ["Sr", 0.3737, 0.7401, 0.8037], ["Sr", 0.8621, 0.0545, 0.7976], ["O", 0.1173, 0.2884, 0.6468], ["Nb", 0.6286, 0.6858, 0.319], ["O", 0.1485, 0.5254, 0.2064], ["O", 0.9562, 0.4479, 0.625], ["O", 0.5166, 0.7532, 0.6366], ["Sr", 0.1437, 0.0849, 0.6259], ["Sr", 0.4487, 0.9223, 0.5386], ["O", 0.4726, 0.6623, 0.2425], ["Sr", 0.9615, 0.7769, 0.7851]]}, "notes_on_the_results": {"why_null": "Values of dielectric_dependent_pbe0_with_vibrations that aren't known to be sound are left out."}, "run_times": ["r²SCAN and HSE06 on the channel's crystal in our DFT code (4 atoms): 11 s on 16 vCPUs (Intel Xeon).", "melt and quench of the insulator on the channel with PET-MAD, 10 runs (292 atoms): 1,254 to 6,199 s each on 16 vCPUs (AMD EPYC).", "r²SCAN relaxation of the stack in our DFT code, 10 runs (382 atoms): 748 to 1,547 s each on 16 vCPUs (Intel Xeon).", "melt, quench and vibrations of the glass with PET-MAD, on its energy's gradient, 6 runs (92 atoms): 2,412 to 2,816 s each on 4 vCPUs (AMD EPYC).", "r²SCAN relaxation of the glass in our DFT code, 6 runs (92 atoms): 139 to 816 s each on 16 vCPUs (AMD EPYC, Intel Xeon).", "levels of the glass in our DFT code, once with HSE06 and twice with dielectric-dependent PBE0, 6 runs (92 atoms): 208 to 724 s each on 16 vCPUs (AMD EPYC, Intel Xeon)."]}